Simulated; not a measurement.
{"formula": "V3Pd2", "space_group": "I4/mmm", "property": "plasma frequency and Fermi velocity", "method": {"name": "r²SCAN", "program": "The DFT code and BoltzTraP2 26.3.1", "known_error": "In our tests on 28 metals, its plasma frequencies missed the measured ones by 13% in the median and were mostly too high, most of all in the magnets Fe and FeSn, at 1.7 and 2.6 times the measured."}, "notes": ["BoltzTraP2 interpolated the bands from 1734 irreducible k-points. The sums over the Fermi surface are at 300 K, without spin–orbit coupling, averaged over magnetic domains. The plasma frequency is Drude's, unscreened. All electrons are taken to have one mean free path λ, which isn't calculated. Correlations that make electrons heavier are left out.", "These are the figures of the magnetic order that is given, and can change much with that order.", "The remaining notes are on the crystal's structure and ground state.", "r²SCAN can give a metal moments that are too large, or that the real one lacks, and can choose the wrong order."], "structure": {"cell": {"a": 2.995, "c": 15.686}, "sites": [["V", "2a", 0, 0, 0], ["V", "4e", 0, 0, 0.4084], ["Pd", "4e", 0, 0, 0.1895]], "relaxed_in": "r²SCAN", "starting_structure": "a calculated one from the Open Quantum Materials Database"}, "values": {"plasma_frequency_eV": 3.37, "rms_fermi_velocity_1e5_m_per_s": 2.82, "resistivity_times_mean_free_path_1e-16_ohm_m2": 14.0, "lowest_plasma_frequency_eV": 2.12, "highest_plasma_frequency_eV": 3.85, "resistivity_times_mean_free_path_along_best_axis_1e-16_ohm_m2": 10.9, "resistivity_times_mean_free_path_along_worst_axis_1e-16_ohm_m2": 32.9}, "ground_state": {"method": "r²SCAN", "program": "dft", "energy_above_hull_meV_per_atom": 0, "magnetic_order": "antiferromagnetic"}, "notes_on_the_results": {"notes": ["The plasma frequency is 3.85 eV in the ab plane and 2.12 along c, with a root mean square of 3.37. On their own k-mesh, these sums have 0.77 states per eV and atom at the Fermi level.", "The resistivity times λ is 10.9 × 10⁻¹⁶ Ω m² in the ab plane and 32.9 along c, with a harmonic mean of 14.0."]}, "run_times": {"this_property": ["r²SCAN single point with band energies, 11 runs (10 atoms, 800 k-points, spin-polarised): from 30 s (bands at 320 k-points) to 79 s (bands at 327 k-points) on 16 vCPUs (AMD EPYC), summing to 9.0 min.", "BoltzTraP2, band interpolation and Boltzmann transport, 4 runs (10 atoms, 18 bands): from 5 s (102 irreducible k-points) to 26 s (1,734 irreducible k-points) on 4 vCPUs (Intel Xeon), summing to 44 s.", "Together these used 2.4 vCPU-hours."]}}